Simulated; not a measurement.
{"formula": "Tl2TeO3", "space_group": "P2_1/c", "property": "point defect", "of": {"defect": "interstitial O"}, "method": {"name": "DD-RSH-CAM supercell at one k-point, with the atoms held where r²SCAN+rVV10 left them after a search in PBEsol, and corrected for its size", "program": "VASP 6.6.1, with our DFT code for the band gap and the permittivities, and pydefect 0.10.1 for the correction"}, "notes": ["Charges from +2 to −2 were calculated, in a supercell of 48 atoms whose images lie 9.6 Å apart. There, at one mean-value k-point, away from Γ, VASP relaxed 17 defect structures with PBEsol, and then, with r²SCAN+rVV10, the best at each charge that the defect held. A relaxation stops, often at its first step in the second functional, once it is predicted to gain under 4 meV more in the first or 8 meV in the second, and that gain is counted. One that runs out of steps may have up to 50 meV left. The size correction (after Kumagai and Oba) uses a static permittivity of 17 to 20 by axis.", "Each charge's spin was chosen at a k-point that splits degenerate levels, and in PBEsol unless another came close there, so a higher one may be the true one. Only its likeliest places were calculated, so a lower one may have been missed. Only the nearest neighbours are listed, so longer bonds may be left out.", "In our tests on nine oxides of Zn, Cd or main-group metals, DD-RSH-CAM's gap was always wider than the measured one, by 0.7 eV on average. So this gap may be too wide, and levels may lie nearer one edge or both than is given.", "The remaining notes are on the crystal's structure and ground state.", "The gap in r²SCAN+rVV10 is typically 20 to 30% too narrow, by our tests."], "caution": "Some of these results are doubtful; see the notes after them.", "values": {"host_band_gap_eV": 3.55, "stable_charges": null, "transition_levels": [{"charges": "+2/0", "above_valence_band_eV": null, "below_conduction_band_eV": null}, {"charges": "0/-1", "above_valence_band_eV": 1.7, "below_conduction_band_eV": 1.84}, {"charges": "-1/-2", "above_valence_band_eV": 2.11, "below_conduction_band_eV": 1.44}]}, "structure": {"cell": {"a": 8.877, "b": 4.824, "c": 11.693, "beta": 109.48}, "sites": [["Tl", "4e", 0.0044, 0.2348, 0.3854], ["Tl", "4e", 0.3079, 0.2305, 0.1884], ["Te", "4e", 0.3339, 0.7494, 0.4291], ["O", "4e", 0.1142, 0.7006, 0.3424], ["O", "4e", 0.3312, 0.1384, 0.4265], ["O", "4e", 0.4078, 0.6956, 0.2976]], "relaxed_in": "r²SCAN+rVV10", "starting_structure": "a calculated one from the Materials Cloud three-dimensional crystals database, as copied in the data set Massive Atomic Diversity"}, "ground_state": {"method": "r²SCAN+rVV10", "program": "our DFT code", "energy_above_hull_meV_per_atom": 0, "magnetic_order": "none"}, "notes_on_the_results": {"notes": ["VASP then ran DD-RSH-CAM on five of the defect's structures and on the perfect cell, with the atoms held. Those are the states that were stable in r²SCAN or might become so, and the hybrid hasn't tested any other charge. The valence-band top is the perfect cell's highest level, moved by r²SCAN's step from its k-point to the true top, and the gap of 3.5 eV is DD-RSH-CAM's by our DFT code. These values leave out spin–orbit coupling, which narrows the ground state's gap by 0.10 eV. DD-RSH-CAM's share of exact exchange falls from 100% at short range to 18% at long range, which is the inverse of the crystal's electronic permittivity, and is half way between at 0.4 Å.", "As the Fermi level rises through the gap, the defect's charge seems to go from +2 to 0, then −1, then −2. (+2/0) isn't settled: at a charge of +1, its electron might trap itself in so polar a crystal, and no distortion that would trap it was calculated. Whatever that state's energy, the charges +2 and 0 cross 1.24 eV above the valence-band top and 2.31 eV below the conduction-band bottom. The charge of 0 may not be stable at all, since the state at a charge of +1 may lie lower. (0/−1) lies 1.70 eV above the valence-band top and 1.84 eV below the conduction-band bottom. (−1/−2) lies 2.11 eV above the valence-band top and 1.44 eV below the conduction-band bottom.", "Counting from the valence-band top, the study from r²SCAN+rVV10's energies, in HSE06's gap of 3.1 eV, has (+2/0) unsettled at 0.78 eV; (0/−1) unsettled at 1.04 eV; (−1/−2) at 1.72 eV. That puts (−1/−2) 1.38 eV below HSE06's conduction-band bottom. That study's energy at a charge of −1 isn't plain r²SCAN's, whose self-interaction tends to spread a carrier. The trapped hole's energy is taken from its orbital, as calculated in the same structure without that carrier.", "At a charge of −2, it has 1 Te at 1.97 Å. At a charge of −1, with one unpaired electron and 90% of the atoms' spin on two O and one Te, it has 1 Te at 1.91 Å. At a charge of 0, it has 1 Tl at 2.07 Å and 1 Te at 2.24 Å. At a charge of +2, it has 2 Tl at 2.12 to 2.15 Å.", "At a charge of −2, DD-RSH-CAM leaves a force of 1.7 eV/Å, net of any in the perfect cell, on an atom, so that state might gain up to some tenths of an eV by relaxing. With self-interaction taken out, the study in r²SCAN traps a hole 1.72 eV from the valence-band top, at a charge of −1. Methods can differ by half an eV or more on such a carrier, even on one structure.", "At a charge of +2 at least one starting structure didn't settle, or rearranged the whole cell, and is left out."], "on_the_method": {"known_error": "This sort of defect wasn't checked systematically, but donors' levels deeper than 0.1 eV were 0.4 eV from measured ones on average, and anion vacancies' 0.2 eV."}}, "run_times": {"this_property": ["Our DFT code, r²SCAN DFPT permittivity and Born charges with their ground state (24 atoms, 36 k-points, further k-points of its own for the field's response): 2.1 min on 4 vCPUs (Intel Xeon 6975P-C).", "Our DFT code, RPA@r²SCAN dielectric matrix at one q-point with its ground state (24 atoms, 2 k-points, 1,969 empty bands, 150 eV screening cutoff): 1.8 min on 16 vCPUs (AMD EPYC).", "Our DFT code, DD-RSH-CAM single point (24 atoms, 18 k-points): 2.0 min on 16 vCPUs (AMD EPYC).", "Our DFT code, DD-RSH-CAM's screened stand-in single point with band energies (24 atoms, 18 k-points, bands at 2 k-points): 3.2 min on 16 vCPUs (AMD EPYC).", "Our DFT code, r²SCAN single point (24 atoms, 18 k-points): 15 s on 4 vCPUs (AMD EPYC).", "Our DFT code, r²SCAN single point (24 atoms, 96 k-points): 14 s on 16 vCPUs (AMD EPYC).", "Our DFT code, r²SCAN single point with band energies, 4 runs (24 atoms, 18 k-points): from 8 s (bands at 15 k-points) to 21 s (bands at 74 k-points) on 16 vCPUs (AMD EPYC), summing to 54 s.", "Our DFT code, HSE06 single point with band energies (24 atoms, 18 k-points, bands at 2 k-points): 3.0 min on 16 vCPUs (AMD EPYC).", "Our DFT code, r²SCAN single point with band energies (24 atoms, 50 k-points, bands at 4 k-points): 27 s on 4 vCPUs (Intel Xeon Platinum 8175M).", "Our DFT code, r²SCAN DFPT Γ-point phonons, permittivity and Born charges with their ground state (24 atoms, 36 k-points, further k-points of its own for the field's response): 2.1 min on 16 vCPUs (Intel Xeon 6975P-C).", "pydefect, finite-size charge corrections, 25 runs: 2 to 4 s each on 4 vCPUs (AMD EPYC), summing to 69 s.", "Its runs, timed or not, include those on the perfect crystal, and the semilocal search for the defect's structures."]}}